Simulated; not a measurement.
{"formula": "GeSe2", "space_group": "I-42d", "property": "Raman spectrum", "method": {"name": "harmonic modes at Γ, from force constants by displacements in r²SCAN+rVV10, and Born charges and Raman tensors by perturbation theory in r²SCAN, with Placzek's formula for a powder's areas at 532 nm and 300 K, off resonance", "program": "The DFT code, with our own scripts for the modes, their symmetries and their areas", "known_error": "In our tests on 40 insulators, half of 110 measured Raman lines were met within 1.4%, and nine in ten within 7%; the line of largest area was the one that is measured strongest in 8 of 10 crystals (whose spectra we took from memory), and no efficiency was set against a measured one."}, "notes": ["Strongest means of largest area. Widths aren't calculated, and a narrow line may stand taller.", "Stability away from Γ wasn't calculated.", "The remaining notes are on the crystal's structure and ground state.", "The gap in r²SCAN+rVV10 is typically 20 to 30% too narrow, by our tests."], "caution": "Some of these results are doubtful; see the notes after them.", "values": {"lines_allowed_by_symmetry": 9, "strongest_line_cm-1": 180, "strongest_line_percent_of_area": 57, "strongest_line_efficiency_1e-9_per_cm_per_sr": 7600, "total_efficiency_1e-9_per_cm_per_sr": 13000, "lines": [{"frequency_cm-1": 61, "symmetry": "E", "area_percent_of_strongest": 46, "kinetic_energy_and_motion": "Se 93%"}, {"frequency_cm-1": 105, "symmetry": "B2", "area_percent_of_strongest": 6, "kinetic_energy_and_motion": "Se 74%, Ge 26%"}, {"frequency_cm-1": 113, "symmetry": "E", "area_percent_of_strongest": 11, "kinetic_energy_and_motion": "Se 58%, Ge 42%"}, {"frequency_cm-1": 154, "symmetry": "B1", "area_percent_of_strongest": 4, "kinetic_energy_and_motion": "Se 58%, Ge 42%"}, {"frequency_cm-1": 180, "symmetry": "A1", "area_percent_of_strongest": 100, "kinetic_energy_and_motion": "Se 100%"}, {"frequency_cm-1": 248, "symmetry": "B2", "area_percent_of_strongest": 2, "kinetic_energy_and_motion": "Se 58%, Ge 42%; stretches Ge–Se"}, {"frequency_cm-1": 265, "symmetry": "E", "area_percent_of_strongest": 2, "kinetic_energy_and_motion": "Ge 56%, Se 44%; stretches Ge–Se"}, {"frequency_cm-1": 266, "symmetry": "B1", "area_percent_of_strongest": 1, "kinetic_energy_and_motion": "Ge 58%, Se 42%; stretches Ge–Se"}, {"frequency_cm-1": 296, "symmetry": "E", "area_percent_of_strongest": 1, "kinetic_energy_and_motion": "Ge 64%, Se 36%; stretches Ge–Se"}], "optical_modes_by_where_symmetry_allows_them": {"Raman": "A1 + 2B1", "Raman and infrared": "2B2 + 4E", "neither Raman nor infrared": "2A2"}, "mean_electronic_permittivity": 6.93}, "structure": {"cell": {"a": 5.798, "c": 9.629}, "sites": [["Ge", "4a", 0, 0, 0], ["Se", "8d", 0.2474, 0.25, 0.125]], "relaxed_in": "r²SCAN+rVV10", "starting_structure": "a calculated one from the Materials Project"}, "ground_state": {"method": "r²SCAN+rVV10", "program": "dft", "energy_above_hull_meV_per_atom": 0, "magnetic_order": "none"}, "notes_on_the_results": {"notes": ["With a least direct gap of only 2.17 eV in r²SCAN+rVV10, the Raman strengths are rough, and in our test a gap of 1.2 eV gave ZnO the wrong strongest line. They grow fast as a gap narrows, so any error in the gap shows in them, and a laser of 2.33 eV that is near the real gap, or above it, gives other strengths, by resonance.", "Polar modes are given at their transverse frequencies, with only the Raman area that is scattered near those. Their longitudinal and oblique waves scatter at other frequencies, up to 305 cm⁻¹, and are left out of the lines, the total and the shares."]}, "run_times": {"this_property": ["r²SCAN+rVV10 finite-difference Γ-point phonons with their ground state (6 atoms, 5×5×5 k-mesh): 2.3 min on 16 vCPUs (Intel Xeon).", "r²SCAN DFPT permittivity and Born charges with their ground state (6 atoms, 5×5×5 k-mesh, 6×6×6 k-mesh for the field's response in a reduced basis): 7.8 min on 4 vCPUs (Intel Xeon).", "r²SCAN DFPT Raman tensors and χ⁽²⁾ with their ground state (6 atoms, 4×4×4 k-mesh, 6×6×6 k-mesh for the field's response in a reduced basis): 7.5 min on 16 vCPUs (AMD EPYC).", "Together these used 3.1 vCPU-hours."]}}